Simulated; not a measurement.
{"formula": "Rb2SnO2", "space_group": "P-1", "property": "electric field gradients and quadrupole couplings", "method": {"name": "r²SCAN", "program": "dft", "known_error": "In our tests on 74 crystals, 83 quadrupole couplings of various elements lay typically 10% from the measured ones, and within 25% four times in five, though small ones can be far off."}, "notes": ["The gradients are for atoms at rest. Vzz is the tensor's principal value of largest size. A coupling is the size of eQVzz/h, for the isotope's tabulated quadrupole moment Q (Stone, IAEA, INDC(NDS)-0833, 2021). A site's number counts its element's sites in the structure's order.", "Spin–orbit coupling is left out, which can move the gradients at and beside Sn. In our tests it moved some heavy elements' by next to nothing, and Bi's in Bi₂Se₃ by over half.", "The remaining notes are on the crystal's structure and ground state.", "The gap in r²SCAN is typically 20 to 30% too narrow, by our tests."], "caution": "Some of these results are doubtful; see the notes after them.", "values": {"sites": {"Rb1": {"Vzz_1e21_V_per_m2": -6.21, "asymmetry": 0.67, "Vzz_axis": "at 64° to its shortest bond (to O)", "isotope": "87Rb", "quadrupole_coupling_size_MHz": 20.0, "highest_NQR_line_MHz": 10.7}, "Rb2": {"Vzz_1e21_V_per_m2": -6.7, "asymmetry": 0.82, "Vzz_axis": "at 52° to its shortest bond (to O)", "isotope": "87Rb", "quadrupole_coupling_size_MHz": 21.6, "highest_NQR_line_MHz": 11.9}, "Rb3": {"Vzz_1e21_V_per_m2": -5.64, "asymmetry": 0.77, "Vzz_axis": "towards a neighbouring O", "isotope": "87Rb", "quadrupole_coupling_size_MHz": 18.2, "highest_NQR_line_MHz": 9.97}, "Rb4": {"Vzz_1e21_V_per_m2": -5.76, "asymmetry": 0.96, "Vzz_axis": "at 35° to its shortest bond (to O)", "isotope": "87Rb", "quadrupole_coupling_size_MHz": 18.6, "highest_NQR_line_MHz": 10.6}, "Sn1": {"Vzz_1e21_V_per_m2": -26.4, "asymmetry": 0.82}, "Sn2": {"Vzz_1e21_V_per_m2": -26.1, "asymmetry": 0.87}, "O1": {"Vzz_1e21_V_per_m2": 5.81, "asymmetry": 0.97, "isotope": "17O", "quadrupole_coupling_size_MHz": 3.6, "highest_NQR_line_MHz": 0.957}, "O2": {"Vzz_1e21_V_per_m2": 5.95, "asymmetry": 0.42, "isotope": "17O", "quadrupole_coupling_size_MHz": 3.69, "highest_NQR_line_MHz": 1.07}, "O3": {"Vzz_1e21_V_per_m2": 6.02, "asymmetry": 0.45, "isotope": "17O", "quadrupole_coupling_size_MHz": 3.72, "highest_NQR_line_MHz": 1.08}, "O4": {"Vzz_1e21_V_per_m2": -6.03, "asymmetry": 0.85, "isotope": "17O", "quadrupole_coupling_size_MHz": 3.73, "highest_NQR_line_MHz": 1.01}}}, "structure": {"cell": {"a": 7.422, "b": 7.752, "c": 10.324, "alpha": 76.44, "beta": 71.33, "gamma": 61.57}, "sites": [["Rb", "2i", 0.0062, 0.0605, 0.1923], ["Rb", "2i", 0.0393, 0.5743, 0.1371], ["Rb", "2i", 0.4812, 0.4569, 0.8212], ["Rb", "2i", 0.4937, 0.7517, 0.4893], ["Sn", "2i", 0.0074, 0.3056, 0.4711], ["Sn", "2i", 0.4498, 0.9442, 0.8827], ["O", "2i", 0.1647, 0.4877, 0.3828], ["O", "2i", 0.1988, 0.5929, 0.6461], ["O", "2i", 0.2861, 0.7898, 0.9828], ["O", "2i", 0.3138, 0.1791, 0.0084]], "relaxed_in": "r²SCAN", "starting_structure": "a guess, made by putting other elements into another crystal's structure, and relaxing or resizing it with learned potentials"}, "ground_state": {"method": "r²SCAN", "program": "dft", "energy_above_hull_meV_per_atom": 0, "magnetic_order": "none"}, "notes_on_the_results": {"notes": ["Where the asymmetry is near 1, Vzz's sign and axis say little."]}, "run_times": {"this_property": ["r²SCAN single point with electric field gradients (20 atoms, 90 k-points): 22 s on 16 vCPUs (Intel Xeon)."]}}